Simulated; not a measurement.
{"formula": "AlF3", "space_group": "Pm-3m", "property": "infrared spectrum", "method": {"name": "r²SCAN, from the harmonic vibrations at Γ and the Born charges", "program": "dft", "known_error": "In our tests of r²SCAN on 200 measured infrared and Raman lines of 41 crystals, half of the frequencies were within 1.6% and nine in ten within 7%, soft ones worst, but no intensity was compared with a measurement."}, "notes": ["By symmetry, the optical modes are 2T1u, seen in infrared spectra alone; and T2u, seen in neither.", "Only a few kinds of bond are examined in naming a mode's motion, so it may also stretch others.", "The lines are at their harmonic, transverse frequencies. Stability away from Γ wasn't calculated. Intensities are areas, averaged over directions and for a mole of the formula as it's written. A relative one has the largest as 100, and is null where symmetry forbids the line. Only the main shares of the kinetic energy are given.", "The remaining notes are on the crystal's structure and ground state.", "A real form can lie above another if it is made at high pressure or temperature. DFT can also misrank two forms, as r²SCAN puts rutile above anatase, and hcp Co above bcc.", "The gap of a halide in r²SCAN is typically 25 to 35% too narrow, by our tests."], "values": {"infrared_active_lines": 2, "strongest_line_cm-1": 666, "its_intensity_km_per_mol": 872, "total_intensity_km_per_mol": 1501, "highest_polar_longitudinal_frequency_cm-1": 814, "lines": [{"frequency_cm-1": 229, "symmetry": "T2u", "relative_intensity": null, "raman_active": false, "kinetic_energy": "F 100%"}, {"frequency_cm-1": 334, "symmetry": "T1u", "relative_intensity": 72, "raman_active": false, "kinetic_energy": "F 55%, Al 45%"}, {"frequency_cm-1": 666, "symmetry": "T1u", "relative_intensity": 100, "raman_active": false, "kinetic_energy": "F 77%, Al 23%", "motion": "stretches Al–F"}]}, "structure": {"cell": {"a": 3.596}, "sites": [["Al", "1a", 0, 0, 0], ["F", "3d", 0.5, 0, 0]], "relaxed_in": "r²SCAN", "starting_structure": "a calculated one from the Materials Project"}, "ground_state": {"method": "r²SCAN", "program": "dft", "energy_above_hull_meV_per_atom": 10, "magnetic_order": "none"}, "notes_on_the_results": {"notes": ["The Born charges, as means over directions and each element's atoms, are 2.98 for Al and −0.99 for F. A line's dipole needn't follow from the mean Born charges, since their principal values run from −1.60 to −0.69 for F. A flat surface's strongest phonon polariton, at which the permittivity is −1, lies at 759 cm⁻¹.", "The remaining notes are on the crystal's structure and ground state.", "The crystal lies 10 meV per atom above another structure of this formula, a measured one (COD 1000467) in space group R-3c."]}, "run_times": {"this_property": ["r²SCAN DFPT Γ-point phonons, permittivity and Born charges with their ground state (4 atoms, 256 k-points, further k-points of its own for the field's response): 9 s on 4 vCPUs (AMD EPYC)."]}}